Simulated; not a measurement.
{"formula": "Cu5O(PO4)3", "space_group": "P2_1/m", "property": "orbital make-up of the electronic states", "method": {"name": "r²SCAN, with Löwdin's projections of the states", "program": "our DFT code", "known_error": "In our tests on 61 crystals, our DFT code and VASP agreed within 0.05 eV on a centre and 1 point on a share nine times in ten, but another choice of orbitals often changes a share by 10 to 60% of itself, and typically moves a centre by 0.1 eV, or by 0.3 for an early metal's d and 0.7 for a metal's p."}, "notes": ["Our DFT code projects the states on free atoms' orbitals, made orthogonal by Löwdin's method, and our own script averages over energy, so counts and shares are approximate.", "A shell's centre is the mean energy of the middle 80% of its filled states, over all its element's atoms, and its marks are the means around their 10% and 90% points. Its count includes its share of the bonds, so a formally empty shell has one too.", "What a shell has below the lowest energy that is counted, as in the 2s bands of N, O and F, is left out, so its count can be short.", "Energies are from the Fermi level, and states are counted down to −12 eV. A shell may have gaps between its marks, so its centre is a mean and needn't be a level. Weight in a distant band can pull a mark far out, and the centre too.", "Densities of states are of both spins, and are converged to about 5%, except beside narrow peaks and in dips. Those at the Fermi level are averaged over about 0.1 eV, so beside a steep edge they take in its tail.", "The rest of the states lies in shells that aren't named, such as most elements' outer s, or in no orbital, as between the atoms. Most metals' empty p shells aren't projected on, so their neighbours' counts and shares take in part of that weight.", "The remaining notes are on the crystal's structure and ground state.", "Without a U, r²SCAN can turn an insulating oxide or halide with moments into a metal.", "r²SCAN can give a metal moments that are too large, or that the real one lacks, and can choose the wrong order."], "caution": "The crystal's structure or ground state is in some doubt; see the notes after the results.", "values": {"filled_shells": {"Cu 3d": {"electrons_per_atom": 9.2, "centre_eV": -2.4, "lower_mark_eV": -5.2, "upper_mark_eV": -0.9}, "P 3p": {"electrons_per_atom": 1.0, "centre_eV": -6.08, "lower_mark_eV": -7.5, "upper_mark_eV": -2.5}, "O 2p": {"electrons_per_atom": 5.1, "centre_eV": -4.0, "lower_mark_eV": -7.6, "upper_mark_eV": -1.0}}, "states_at_the_fermi_level_per_eV_per_atom": 0.15, "mean_states_per_eV_per_atom_in_ranges_from_the_fermi_level": {"−1.5 to 0 eV": 0.73, "−0.3 to 0 eV": 0.13, "0 to 0.3 eV": 0.16, "0 to 1.5 eV": 0.18}, "shares_at_the_fermi_level_percent": {"O 2p": 56, "Cu 3d": 39, "the rest": 4}, "states_at_the_fermi_level_per_eV_per_atom_of_its_element": {"Cu 3d": 0.24, "P 3p": 0.004, "O 2p": 0.13}}, "structure": {"cell": {"a": 8.064, "b": 6.129, "c": 9.862, "beta": 91.13}, "sites": [["Cu", "2e", 0.068, 0.25, 0.1137], ["Cu", "2e", 0.2743, 0.25, 0.5412], ["Cu", "2e", 0.3515, 0.25, 0.9228], ["Cu", "4f", 0.3573, 0.5019, 0.2189], ["P", "2e", 0.6377, 0.25, 0.5071], ["P", "2e", 0.6554, 0.25, 0.1127], ["P", "2e", 0.9943, 0.25, 0.7759], ["O", "2e", 0.0816, 0.25, 0.6433], ["O", "2e", 0.1147, 0.25, 0.9006], ["O", "2e", 0.3029, 0.25, 0.1192], ["O", "2e", 0.4644, 0.25, 0.4351], ["O", "2e", 0.5998, 0.25, 0.6651], ["O", "2e", 0.5861, 0.25, 0.9643], ["O", "2e", 0.8401, 0.25, 0.1087], ["O", "4f", 0.1187, 0.5444, 0.2115], ["O", "4f", 0.2581, 0.5528, 0.5281], ["O", "4f", 0.4073, 0.5416, 0.8136]], "relaxed_in": "r²SCAN", "starting_structure": "a calculated one from the Materials Project"}, "ground_state": {"method": "r²SCAN", "program": "our DFT code", "energy_above_hull_meV_per_atom": 43, "magnetic_order": "ferrimagnetic", "kind_of_order_is_decided_in_this_method": false}, "notes_on_the_results": {"notes": ["Within 1.5 eV of the Fermi level the density of states, per eV and atom and averaged over about 0.1 eV, is highest (1.10) at the lower end of that range. Unaveraged, it is under 0.002, as in a gap or a very light band, from about +0.28 to +0.73 eV.", "The remaining notes are on the crystal's structure and ground state.", "The magnetic order is undecided, since the lowest states are too close to rank with confidence.", "The ground state's Fermi level lies about 0.3 eV below a gap of about 0.5 eV, with 2 holes between them for every 42 atoms."]}, "run_times": {"this_property": ["Our DFT code, r²SCAN single point with density of states (42 atoms, 120 k-points, 616-point k-mesh for the density of states, spin-polarised): 23 min on 16 vCPUs (AMD EPYC)."]}}